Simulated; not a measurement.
{"material": "amorphous SiO₂/largely crystalline HfO₂ with an oxide layer of 75% Dy and 25% Sr", "family": "dipole layers between amorphous silica and largely crystalline hafnia", "design": {"dopant": "Dy", "codopant": "Sr", "share": 25}, "added_cations_1e14_per_cm2": {"Dy": 5.44, "Sr": 1.81}, "method": "Learned potentials made this structure. NEP89 quenched the two films, and PET-MAD relaxed them, and then, with every mass set to 25 u, melted the middle of the stack at 5000 K, held it at 3200 K for 4.5 ps, cooled it to 1400 K in 9 ps and then to 100 K, and relaxed it. r²SCAN in our DFT code at 500 eV (PAW, Γ point, dipole correction) then relaxed it for up to 12 steps, towards 0.12 eV/Å. Atoms tagged 0 stayed where the potentials put them, and those tagged 2 moved as one body. The undoped stacks' and crystalline oxides' values were calculated beforehand in our DFT code, with the same PAW files. A threshold shift is the vacuum step of a blank, which is the same stack with a layer of HfO₂, less this stack's. The learned potential is poor for open 4f shells, so it melted Y in place of Dy, and only the DFT relaxation tells the two apart. There Dy is trivalent, with its 4f electrons held in the core, so their levels are left out of the gap.", "check_against_measurements": "This method missed its check: for six elements, differences between mean shifts were 0.32 V off, where 0.25 was allowed and predicting no change gives 0.44. That supports a large change's direction, and not its size. The other quantities are unchecked. Measured with Dy alone, in other stacks: about −0.25 V from a 1 nm cap, of which an unknown share reached the interface (Van Elshocht et al., Journal of Vacuum Science and Technology B 27, 209, 2009). Measured with Sr alone, in other stacks: the most negative of five caps of unknown dose (Kirsch et al., Applied Physics Letters, 2008), whose shifts were 0.25 to 0.6 V in size (Sivasubramani et al., VLSI Symposium 2007).", "limits": "There is no silicon channel, gate metal or fixed charge, and the layer was put at the interface by hand. The potentials have no explicit long-range electrostatics. PET-MAD's energies favour large dipoles more than r²SCAN's do, so it probably exaggerates differences between layers. The slab's free faces can set its gap. The melt's height is fixed by an assumed volume for each oxide, which the added thickness mostly repeats.", "note": "This is one small glass. Its step scatters from glass to glass by 0.6 to 1.2 V, depending on the layer, so only the mean of many is a prediction. A state's shares are as our DFT code divides it among the atoms, and another division would give other shares.", "caution": "Some of these results are doubtful; see the notes after them.", "zero_of_the_shifts": "The blank only adds HfO₂ to HfO₂, which should shift nothing, yet its vacuum step lies 0.26 ± 0.05 V from that of the stack with no layer, for an unknown cause. So the zero of these shifts is unsure by about that much, and those from the blank were mostly more negative than the measured ones.", "threshold_shift_of_all_cells_V": {"mean": -0.654, "standard_error": 0.077, "cells": 128, "mean_from_the_stack_with_no_layer": -0.39}, "r2SCAN": {"vacuum_step_hafnia_less_silica_eV": -0.476, "slab_gap_eV": 4.378, "highest_filled_state_shares": {"O": 0.95, "Si": 0.0, "Hf": 0.04, "Dy": 0.0, "Sr": 0.0}, "lowest_empty_state_shares": {"O": 0.66, "Si": 0.17, "Hf": 0.08, "Dy": 0.09, "Sr": 0.01}, "threshold_shift_V": -1.447, "largest_force_left_eV_per_angstrom": 0.11, "dopants": {"Dy": {"effective_coordination_number": 4.74, "oxygen_bond_angstrom": 2.221, "share_of_its_oxygens_on_Si": 0.44, "share_of_its_oxygens_on_Hf": 0.68}, "Sr": {"effective_coordination_number": 5.86, "oxygen_bond_angstrom": 2.568, "share_of_its_oxygens_on_Si": 0.18, "share_of_its_oxygens_on_Hf": 0.82}}, "Si_O_Si_bridges": 42, "oxygens_on_one_Si": 12, "O_O_bonds": 0}, "structure_from_the_learned_potentials": {"cell_angstrom": [10.5, 10.5, 29.0], "elements": "O O O O O Si O Si O O O O Si O Si O Si O Si O O O O Si O Si Si Si O Si O O O Si O Si Si O Si Si O O Si O O Si O Si O O O O O O O Si Si O O O O Si O O O O O O Si O O Si O O O O Hf O Hf Hf Hf Hf O O O O O O O Hf O O O O O O Hf O Hf Hf O O O O O O Hf O O O O Hf O Hf O O O Hf O Hf O O O O Hf O O O O O Hf Hf Hf O O Hf Hf O O Hf O Hf Hf Hf O Dy O Dy Dy O Dy O O Dy Dy O O O Sr O O O Sr", "tags": "1110100010101001100111111110100100011111110100100011001110100000010000101121112222212122212111212212111121221121212122222211221222121111121121121111111111111111111", "positions_angstrom": [[3.589, 2.12, 9.944], [2.352, 7.955, 10.047], [6.856, 3.765, 11.014], [7.817, 4.798, 7.978], [9.984, 4.153, 12.158], [1.522, 1.25, 6.227], [5.402, 3.393, 7.721], [4.64, 0.647, 6.358], [5.232, 0.023, 10.488], [2.52, 8.545, 5.407], [4.667, 4.768, 9.693], [1.077, 5.396, 6.708], [4.242, 0.701, 9.392], [9.558, 6.74, 7.939], [8.636, 4.002, 6.821], [9.823, 0.918, 9.534], [3.465, 8.841, 13.575], [3.071, 0.876, 6.113], [10.462, 2.067, 8.58], [4.736, 9.715, 12.985], [2.299, 9.255, 12.509], [7.276, 6.146, 9.847], [1.42, 1.383, 11.285], [3.122, 9.208, 16.57], [1.914, 4.162, 11.193], [1.475, 8.376, 11.394], [5.85, 9.804, 11.8], [1.106, 8.886, 6.124], [7.938, 6.218, 12.847], [4.436, 5.568, 5.726], [0.708, 10.421, 5.664], [0.452, 3.115, 9.683], [4.964, 9.688, 5.724], [10.241, 6.297, 6.519], [1.336, 2.779, 5.621], [8.45, 0.204, 13.172], [6.112, 5.072, 10.466], [7.053, 0.241, 12.31], [2.572, 2.544, 11.19], [0.045, 0.549, 10.974], [3.306, 9.766, 14.995], [9.841, 5.369, 9.934], [2.011, 4.146, 6.254], [3.379, 7.275, 13.77], [1.316, 8.785, 7.751], [4.153, 4.334, 8.205], [0.985, 6.995, 12.066], [5.995, 3.208, 6.196], [0.04, 7.7, 5.741], [4.352, 5.691, 7.346], [4.04, 7.906, 16.889], [0.307, 9.451, 10.966], [7.597, 3.036, 6.091], [9.241, 5.176, 5.852], [2.954, 10.258, 9.209], [0.263, 4.3, 10.745], [6.519, 6.987, 12.493], [9.753, 3.099, 7.562], [9.106, 9.424, 13.794], [5.626, 4.54, 5.332], [3.855, 8.33, 7.646], [4.02, 8.399, 6.016], [4.667, 7.1, 5.28], [5.421, 1.825, 5.592], [1.115, 1.322, 7.772], [6.479, 8.33, 11.57], [2.792, 3.655, 7.607], [5.012, 0.698, 7.942], [2.661, 8.774, 8.668], [3.067, 4.83, 5.212], [3.43, 2.682, 12.538], [8.626, 5.834, 8.907], [8.142, 1.429, 14.219], [3.962, 5.423, 17.965], [2.302, 2.045, 23.787], [0.549, 5.625, 17.921], [7.25, 6.13, 15.081], [7.453, 6.021, 18.479], [7.551, 8.443, 23.36], [2.3, 5.856, 22.265], [0.551, 8.444, 23.363], [0.551, 3.192, 23.362], [7.552, 6.97, 21.972], [9.417, 3.193, 19.855], [0.55, 9.694, 21.778], [5.583, 0.366, 20.124], [0.552, 1.721, 21.972], [5.802, 7.298, 23.786], [0.552, 4.444, 21.78], [4.591, 3.755, 16.625], [9.299, 9.737, 23.733], [9.688, 2.645, 16.198], [3.741, 4.049, 14.835], [3.52, 10.386, 17.671], [9.3, 2.045, 23.786], [9.459, 0.501, 20.01], [4.052, 8.442, 23.363], [7.55, 1.72, 21.972], [7.621, 2.378, 16.026], [5.8, 5.856, 22.264], [5.776, 5.121, 20.123], [2.403, 0.473, 20.107], [5.419, 8.195, 19.211], [0.797, 3.061, 18.022], [2.301, 7.296, 23.788], [7.676, 4.063, 14.648], [5.8, 0.607, 22.262], [9.301, 7.296, 23.788], [2.282, 8.482, 19.542], [1.115, 4.856, 14.434], [4.049, 4.442, 21.781], [0.573, 4.431, 19.636], [7.55, 9.693, 21.776], [4.108, 9.638, 19.68], [4.049, 9.692, 21.779], [9.804, 8.566, 18.676], [2.298, 9.738, 23.736], [2.3, 0.607, 22.263], [0.551, 6.971, 21.973], [9.301, 0.608, 22.261], [5.801, 2.047, 23.787], [5.8, 4.488, 23.738], [9.373, 5.67, 20.114], [2.799, 2.55, 16.562], [7.551, 3.192, 23.363], [4.051, 1.72, 21.973], [2.257, 3.147, 19.985], [4.051, 6.969, 21.976], [7.549, 4.443, 21.779], [2.298, 4.487, 23.739], [7.724, 4.453, 19.644], [9.301, 5.857, 22.263], [5.703, 6.83, 17.752], [5.926, 5.238, 16.33], [8.276, 0.727, 17.189], [2.45, 1.802, 18.487], [3.918, 4.364, 19.75], [9.3, 4.486, 23.736], [2.296, 5.68, 20.086], [0.612, 9.703, 19.597], [5.801, 9.738, 23.736], [9.534, 1.862, 18.354], [0.996, 3.309, 15.768], [4.051, 3.192, 23.364], [9.451, 1.024, 12.099], [3.521, 1.705, 14.484], [5.583, 2.209, 15.8], [3.001, 5.207, 13.222], [2.269, 6.91, 18.091], [1.345, 1.738, 14.659], [9.24, 6.819, 17.628], [7.099, 7.602, 16.588], [6.014, 7.248, 13.99], [8.073, 3.222, 12.678], [10.083, 6.153, 13.468], [7.673, 3.204, 17.967], [1.602, 8.663, 16.683], [5.505, 5.905, 11.768], [10.371, 10.329, 15.704], [9.214, 6.453, 15.431], [4.36, 2.832, 18.518], [0.717, 0.571, 18.049], [7.505, 9.667, 19.212]]}, "structure_after_r2SCAN": {"cell_angstrom": [10.5, 10.5, 29.0], "elements": "O O O O O Si O Si O O O O Si O Si O Si O Si O O O O Si O Si Si Si O Si O O O Si O Si Si O Si Si O O Si O O Si O Si O O O O O O O Si Si O O O O Si O O O O O O Si O O Si O O O O Hf O Hf Hf Hf Hf O O O O O O O Hf O O O O O O Hf O Hf Hf O O O O O O Hf O O O O Hf O Hf O O O Hf O Hf O O O O Hf O O O O O Hf Hf Hf O O Hf Hf O O Hf O Hf Hf Hf O Dy O Dy Dy O Dy O O Dy Dy O O O Sr O O O Sr", "tags": "1110100010101001100111111110100100011111110100100011001110100000010000101121112222212122212111212212111121221121212122222211221222121111121121121111111111111111111", "positions_angstrom": [[3.594, 2.163, 9.868], [2.383, 7.946, 10.036], [6.846, 3.813, 10.976], [7.817, 4.798, 7.978], [10.041, 4.137, 12.109], [1.522, 1.25, 6.227], [5.402, 3.393, 7.721], [4.64, 0.647, 6.358], [5.307, 0.132, 10.427], [2.52, 8.545, 5.407], [4.655, 4.802, 9.688], [1.077, 5.396, 6.708], [4.243, 0.73, 9.374], [9.558, 6.74, 7.939], [8.636, 4.002, 6.821], [9.824, 0.955, 9.563], [3.579, 8.954, 13.496], [3.071, 0.876, 6.113], [10.462, 2.067, 8.58], [4.846, 9.767, 12.857], [2.388, 9.336, 12.445], [7.273, 6.184, 9.808], [1.47, 1.437, 11.248], [3.309, 9.454, 16.443], [1.958, 4.209, 11.126], [1.54, 8.43, 11.385], [5.953, 9.87, 11.69], [1.106, 8.886, 6.124], [8.025, 6.34, 12.694], [4.436, 5.568, 5.726], [0.708, 10.421, 5.664], [0.51, 3.144, 9.621], [4.964, 9.688, 5.724], [10.241, 6.297, 6.519], [1.336, 2.779, 5.621], [8.5, 0.29, 13.167], [6.108, 5.121, 10.442], [7.165, 0.276, 12.221], [2.619, 2.596, 11.141], [0.099, 0.591, 10.982], [3.473, 9.959, 14.859], [9.841, 5.365, 9.924], [2.011, 4.146, 6.254], [3.49, 7.395, 13.731], [1.316, 8.785, 7.751], [4.153, 4.334, 8.205], [1.072, 7.052, 12.064], [5.995, 3.208, 6.196], [0.04, 7.7, 5.741], [4.352, 5.691, 7.346], [4.235, 8.166, 16.775], [0.365, 9.493, 10.951], [7.597, 3.036, 6.091], [9.241, 5.176, 5.852], [2.972, 10.255, 9.222], [0.309, 4.304, 10.698], [6.607, 7.095, 12.359], [9.753, 3.099, 7.562], [9.144, 9.538, 13.842], [5.626, 4.54, 5.332], [3.855, 8.33, 7.646], [4.02, 8.399, 6.016], [4.667, 7.1, 5.28], [5.421, 1.825, 5.592], [1.115, 1.322, 7.772], [6.544, 8.395, 11.374], [2.792, 3.655, 7.607], [5.012, 0.698, 7.942], [2.661, 8.774, 8.668], [3.067, 4.83, 5.212], [3.525, 2.736, 12.443], [8.626, 5.834, 8.907], [8.123, 1.549, 14.149], [4.119, 5.676, 17.787], [2.493, 2.343, 23.613], [0.74, 5.894, 17.763], [7.395, 6.371, 14.974], [7.665, 6.293, 18.327], [7.743, 8.741, 23.186], [2.491, 6.154, 22.091], [0.742, 8.742, 23.189], [0.743, 3.49, 23.188], [7.743, 7.268, 21.798], [9.601, 3.47, 19.71], [0.742, 9.992, 21.604], [5.777, 0.654, 19.941], [0.743, 2.019, 21.798], [5.993, 7.596, 23.612], [0.743, 4.742, 21.606], [4.744, 4.021, 16.454], [9.49, 10.035, 23.56], [9.831, 2.737, 16.036], [4.0, 4.239, 14.615], [3.703, 10.665, 17.499], [9.491, 2.343, 23.612], [9.649, 0.769, 19.858], [4.243, 8.74, 23.189], [7.741, 2.018, 21.798], [7.747, 2.571, 15.95], [5.992, 6.154, 22.09], [5.947, 5.438, 19.907], [2.597, 0.76, 19.933], [5.607, 8.457, 19.079], [0.942, 3.322, 17.848], [2.492, 7.594, 23.614], [7.874, 4.255, 14.53], [5.991, 0.905, 22.088], [9.492, 7.594, 23.614], [2.477, 8.768, 19.395], [1.281, 4.934, 14.294], [4.24, 4.74, 21.607], [0.751, 4.703, 19.468], [7.742, 9.991, 21.602], [4.31, 9.92, 19.521], [4.24, 9.99, 21.605], [10.015, 8.856, 18.484], [2.49, 10.036, 23.562], [2.491, 0.905, 22.089], [0.742, 7.269, 21.799], [9.492, 0.906, 22.087], [5.992, 2.345, 23.613], [5.991, 4.786, 23.564], [9.568, 5.957, 19.929], [2.958, 2.828, 16.392], [7.742, 3.49, 23.189], [4.242, 2.018, 21.799], [2.422, 3.425, 19.815], [4.242, 7.267, 21.802], [7.74, 4.741, 21.605], [2.489, 4.785, 23.565], [7.914, 4.731, 19.489], [9.492, 6.155, 22.09], [5.879, 7.06, 17.661], [6.121, 5.456, 16.223], [8.389, 0.953, 17.128], [2.62, 2.082, 18.33], [4.092, 4.631, 19.583], [9.492, 4.784, 23.562], [2.486, 5.96, 19.919], [0.816, 9.978, 19.438], [5.993, 10.036, 23.562], [9.695, 2.113, 18.233], [1.12, 3.423, 15.616], [4.242, 3.49, 23.19], [9.547, 1.082, 12.127], [3.704, 1.869, 14.42], [5.723, 2.428, 15.707], [3.124, 5.36, 13.069], [2.45, 7.177, 17.958], [1.525, 1.84, 14.561], [9.442, 7.079, 17.482], [7.24, 7.836, 16.444], [6.151, 7.452, 13.852], [8.104, 3.281, 12.619], [10.161, 6.12, 13.376], [7.862, 3.475, 17.827], [1.789, 8.912, 16.565], [5.53, 5.997, 11.728], [10.513, 10.485, 15.644], [9.373, 6.632, 15.305], [4.521, 3.095, 18.35], [0.896, 0.839, 17.893], [7.698, 9.911, 19.076]]}, "notes_on_the_results": {"known_limit": "Where our DFT code holds a lanthanide's 4f shell in the core, it uses pslibrary's PAW files with an added f projector. That projector was set by agreement with VASP, so a repeat in VASP isn't wholly independent. "}, "run_times": ["melt and quench of 2 cells with the learned potential PET-MAD, 64 runs (163 atoms): 3,008 to 5,317 s each on 4 vCPUs (AMD EPYC, Intel Xeon).", "r²SCAN relaxation in our DFT code, 128 runs (163 atoms): 132 to 800 s each on 16 vCPUs (AMD EPYC, Intel Xeon).", "HSE06 single point in our DFT code, 4 runs (163 atoms): 485 to 1,202 s each on 16 vCPUs (AMD EPYC, Intel Xeon)."]}